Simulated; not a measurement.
{"guest": "Ga", "face": "Mo(321)", "about": "Ga in place of Mo, from the face inwards. That bears on whether it gathers at the face of a growing film of Mo, or is buried in it. The face was cut from the crystal with a = 3.15 Å. It has narrow (110) terraces, between close-packed steps.", "method": "Plane-wave PAW DFT in VASP 6.6.1, with its usual datasets at 450 eV. rev-vdW-DF2 made the structures, from the proposals of the learned potential PET-MAD. RPBE, BEEF-vdW and r²SCAN+rVV10 are single points on those, with all lengths scaled to each one's own lattice. The face is an ideal one, in a small cell with no other defect, and energies are electronic unless they say otherwise. The slab is Mo39, 9.9 Å thick with its lowest 12 atoms held, in a cell of 0.56 nm² by 23.6 Å. Its k-mesh is 3×3 for structures and 4×5 shifted for energies, which are extrapolated from a Gaussian smearing of 0.2 eV, and have a dipole correction. The slab's runs have no spin, and each state was tested for a magnet from one start in rev-vdW-DF2. Against rev-vdW-DF2's, lengths are +0.9% in RPBE, +0.6% in BEEF-vdW, +0.0% in r²SCAN+rVV10. The guest is counted from GaH3 less 3/2 H2, in the gas, and the atom that it replaces from solid Mo.", "search": "One Mo atom was replaced in each of 4 of its planes. At each site, PET-MAD relaxed 32 starts up to 1.5 Å off the site, and DFT the lowest one or two that stayed within 2.4 Å of it and left the other atoms on theirs. Any structure in which whole planes of the film had slid was set aside, even if lower, since these values are for the unfaulted film. The guest may be lower between the atoms, on top of the face, or where a neighbour has filled the site, none of which is sought here, and nor is any barrier.", "known_errors": ["Our check against measurements, mostly quoted ones, had only lone atoms in pure metals, with no halogen and only two on a lattice site. It added the interstitials' zero-point energies. For the deepest H's energy against the enthalpy of solution in the bulk, in 14 cases (H), rev-vdW-DF2 was off by a mean 0.11 eV (24% of their mean size), and by 21% in the changes between them, which met our mark. The first figure is 42% in RPBE, 52% in BEEF-vdW and 23% in r²SCAN+rVV10. For the face's state against the deepest, beside the enthalpy of segregation, in 15 cases (C, S, Si and H), rev-vdW-DF2 was off by a mean 0.29 eV (23% of their mean size), and by 56% in the changes between them, which missed our mark. The first figure is 25% in RPBE, 25% in BEEF-vdW and 30% in r²SCAN+rVV10. Those on a lattice site were off by 0.70 eV (50%) and 0.75 eV (79%), against measurements that we had marked beforehand as weak.", "In random samples, the differences between a case's states and tops moved by a mean 0.01 eV (1% of their mean size) and at most 0.10 eV, in 174 cases, with two more k-points each way in rev-vdW-DF2. Lone atoms' formation energies then moved by a mean 0.01 eV (1% of their mean size) and at most 0.14 eV, in 171 cases. The Bader charges' grid wasn't tested.", "Our DFT code, a second code with its own datasets, differed on the energies between states and tops by a mean 0.02 eV (1% of their mean size) and at most 0.14 eV, in 122 cases, and in r²SCAN+rVV10 by a mean 0.02 eV (1% of their mean size) and at most 0.15 eV, in 122 cases. It didn't repeat the formation energies.", "On lattice sites, a larger slab moved those differences in rev-vdW-DF2 by a mean 0.11 eV (13% of their mean size) and at most 0.53 eV, in 18 cases, and the formation energies by a mean 0.09 eV (5% of their mean size) and at most 0.59 eV, in 20 cases.", "Between the atoms, a larger slab moved those differences in rev-vdW-DF2 by a mean 0.08 eV (4% of their mean size) and at most 0.37 eV, in 9 cases, and the formation energies by a mean 0.05 eV (4% of their mean size) and at most 0.20 eV, in 9 cases.", "With three times the starts, on the same potential, 1 of 119 states and 1 of 15 tops were new or over 0.05 eV lower."], "sites": [{"site_under_the_outermost_atoms_Å": 0.0, "the_guest_lies": "in the site", "formation_energy_eV": {"rev-vdW-DF2": -3.09, "RPBE": -2.67, "BEEF-vdW": -2.94, "r²SCAN+rVV10": -3.26, "range": "0.59 eV, 20% of their mean size", "signs": "agree"}, "energy_over_that_at_4.0_Å_eV": {"rev-vdW-DF2": -1.57, "RPBE": -1.51, "BEEF-vdW": -1.56, "r²SCAN+rVV10": -1.59, "range": "0.08 eV, 5% of their mean size", "signs": "agree"}, "in_rev-vdW-DF2": {"move_off_the_site_Å": 0.15, "height_over_the_clean_face's_outermost_atoms_Å": 0.15, "nearest_neighbours_Å": {"Mo": [2.72, 2.74, 2.75, 2.78, 2.78, 3.04, 3.1, 3.11]}, "bader_charge_e": -0.24, "largest_move_of_a_film_atom_Å": 0.07, "it_and_its_neighbours_Å": "Ga 0.00 0.00 0.15; Mo -0.88 -0.50 -2.38; Mo 0.97 1.99 -1.47; Mo 2.74 -0.05 -0.03; Mo -2.77 -0.02 -0.02; Mo 0.94 -2.46 -0.75; Mo -1.77 1.90 -1.44; Mo 1.84 -0.47 -2.31; Mo -1.81 -2.38 -0.74"}}, {"site_under_the_outermost_atoms_Å": 0.7, "the_guest_lies": "in the site", "formation_energy_eV": {"rev-vdW-DF2": -2.74, "RPBE": -2.34, "BEEF-vdW": -2.59, "r²SCAN+rVV10": -2.87, "range": "0.53 eV, 20% of their mean size", "signs": "agree"}, "energy_over_that_at_4.0_Å_eV": {"rev-vdW-DF2": -1.22, "RPBE": -1.18, "BEEF-vdW": -1.21, "r²SCAN+rVV10": -1.21, "range": "0.04 eV, 3% of their mean size", "signs": "agree"}, "in_rev-vdW-DF2": {"move_off_the_site_Å": 0.3, "height_over_the_clean_face's_outermost_atoms_Å": -0.46, "nearest_neighbours_Å": {"Mo": [2.71, 2.74, 2.76, 2.77, 2.89, 2.95, 3.04, 3.05, 3.26, 3.29]}, "bader_charge_e": -0.17, "largest_move_of_a_film_atom_Å": 0.1, "it_and_its_neighbours_Å": "Ga 0.00 0.00 -0.46; Mo 0.98 -2.32 -1.46; Mo -0.93 2.54 -0.02; Mo -2.74 0.14 -0.77; Mo 2.75 0.08 -0.76; Mo -0.84 -0.39 -3.19; Mo 0.98 2.06 -2.33; Mo -1.77 -2.26 -1.44; Mo 1.80 2.42 -0.03; Mo -1.73 2.03 -2.34; Mo 1.87 -0.35 -3.14"}}, {"site_under_the_outermost_atoms_Å": 2.3, "the_guest_lies": "in the site", "formation_energy_eV": {"rev-vdW-DF2": -1.41, "RPBE": -1.04, "BEEF-vdW": -1.28, "r²SCAN+rVV10": -1.55, "range": "0.51 eV, 39% of their mean size", "signs": "agree"}, "energy_over_that_at_4.0_Å_eV": {"rev-vdW-DF2": 0.11, "RPBE": 0.12, "BEEF-vdW": 0.1, "r²SCAN+rVV10": 0.12, "range": "0.02 eV, 18% of their mean size", "signs": "agree"}, "in_rev-vdW-DF2": {"move_off_the_site_Å": 0.04, "height_over_the_clean_face's_outermost_atoms_Å": -2.36, "nearest_neighbours_Å": {"Mo": [2.7, 2.74, 2.75, 2.75, 2.75, 2.76, 2.76, 2.77, 2.95, 2.98, 3.08, 3.09, 3.11, 3.13]}, "bader_charge_e": -0.06, "largest_move_of_a_film_atom_Å": 0.19, "it_and_its_neighbours_Å": "Ga 0.00 0.00 -2.36; Mo 1.01 0.49 0.09; Mo 0.91 1.97 -4.03; Mo -0.95 -0.51 -4.89; Mo 2.75 -0.01 -2.35; Mo 0.91 -2.46 -3.18; Mo -2.76 -0.01 -2.34; Mo -0.95 2.42 -1.45; Mo -1.03 -2.01 -0.75; Mo -1.82 0.42 -0.08; Mo 1.69 -1.89 -0.80; Mo 1.77 2.35 -1.44; Mo 1.78 -0.49 -4.84; Mo -1.82 1.93 -3.98; Mo -1.81 -2.43 -3.15"}}, {"site_under_the_outermost_atoms_Å": 4.0, "the_guest_lies": "in the site", "formation_energy_eV": {"rev-vdW-DF2": -1.52, "RPBE": -1.16, "BEEF-vdW": -1.38, "r²SCAN+rVV10": -1.67, "range": "0.51 eV, 36% of their mean size", "signs": "agree"}, "in_rev-vdW-DF2": {"move_off_the_site_Å": 0.03, "height_over_the_clean_face's_outermost_atoms_Å": -4.03, "nearest_neighbours_Å": {"Mo": [2.74, 2.75, 2.76, 2.76, 2.77, 2.77, 2.77, 2.78, 3.11, 3.11, 3.12, 3.13, 3.14, 3.16]}, "bader_charge_e": -0.16, "largest_move_of_a_film_atom_Å": 0.06, "it_and_its_neighbours_Å": "Ga 0.00 0.00 -4.03; Mo 0.91 1.96 -5.71; Mo 0.91 -2.45 -4.87; Mo -0.91 2.45 -3.15; Mo 2.76 0.00 -4.00; Mo -2.77 0.00 -4.01; Mo -0.92 -1.97 -2.33; Mo -0.95 -0.50 -6.59; Mo 0.90 0.50 -1.45; Mo 1.78 -0.48 -6.55; Mo -1.83 1.91 -5.68; Mo -1.81 -2.40 -4.85; Mo 1.81 2.40 -3.17; Mo 1.81 -1.94 -2.35; Mo -1.84 0.47 -1.51"}}], "run_times": ["rev-vdW-DF2 single points on a crystal at several volumes in VASP (1 atoms): 353 s on 16 vCPUs (AMD EPYC).", "RPBE single points on a crystal at several volumes in VASP (1 atoms): 25 s on 16 vCPUs (AMD EPYC).", "BEEF-vdW single points on a crystal at several volumes in VASP (1 atoms): 420 s on 16 vCPUs (AMD EPYC).", "r²SCAN+rVV10 single points on a crystal at several volumes in VASP (1 atoms): 94 s on 16 vCPUs (AMD EPYC).", "a search with the learned potential PET-MAD, 5 runs (39 atoms): 33 to 47 s each on 16 vCPUs (AMD EPYC).", "rev-vdW-DF2 relaxation of a slab in VASP, with the learned potential PET-MAD choosing the steps, 6 runs (39 atoms): 510 to 827 s each on 16 vCPUs (AMD EPYC, Intel Xeon).", "rev-vdW-DF2 single point on a slab in VASP, with Bader's charges by critic2, 5 runs (39 atoms): 479 to 930 s each on 16 vCPUs (AMD EPYC, Intel Xeon).", "RPBE, BEEF-vdW and r²SCAN+rVV10 single points on a slab in VASP, 5 runs (39 atoms): 2,106 to 4,344 s each on 16 vCPUs (AMD EPYC, Intel Xeon).", "rev-vdW-DF2 test for spin in VASP, 5 runs (39 atoms): 1,044 to 7,269 s each on 16 vCPUs (AMD EPYC, Intel Xeon).", "rev-vdW-DF2 relaxation of a molecule, and its single points in four functionals, in VASP, 2 runs (2 to 4 atoms): 132 to 321 s each on 16 vCPUs (AMD EPYC)."]}